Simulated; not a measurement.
{"formula": "YNbN2", "space_group": "P6_3/mmc", "property": "electronic permittivity and Born charges", "method": {"name": "HSE06 perturbation theory, with the ions held, on the structure from r²SCAN", "program": "our DFT code", "known_error": "In our tests of HSE06 on 19 crystals without moments, the electronic permittivity was typically 2% from the measured one, and at worst 35% too low."}, "notes": ["The indices and the reflectance, at normal incidence, hold well below the gap and above the vibrations, and the polarisability is by Clausius and Mossotti's relation. A single permittivity is a mean over directions, and the single index and the reflectance follow from the mean electronic permittivity. The principal indices are listed lowest first, and the birefringence is their spread.", "Tensors have x along a and y in the plane of a and b, and a Born tensor is that of the atom at its site's listed position, with a row for each direction of the field.", "The structure's stability wasn't tested in HSE06."], "caution": "Some of these results are doubtful; see the notes after them.", "structure": {"cell": {"a": 3.188, "c": 11.062}, "sites": [["Y", "2a", 0, 0, 0], ["Nb", "2c", "1/3", "2/3", 0.25], ["N", "4f", "1/3", "2/3", 0.632]], "relaxed_in": "r²SCAN", "starting_structure": "a calculated one, made by putting other elements into a structure from the Materials Project or the Crystallography Open Database and relaxing it with the learned potential PET-OMat"}, "values": {"electronic_permittivity": 17.3, "refractive_index": 4.16, "principal_refractive_indices": [3.664, 4.381, 4.381], "birefringence": 0.717, "reflectance_below_the_gap": 0.375, "electronic_polarisability_Å3_per_formula_unit": 9.82, "electronic_permittivity_tensor": [[19.2, 0, 0], [0, 19.2, 0], [0, 0, 13.4]], "born_charges_e": [{"site": "Y", "mean": 4.94, "tensor": [[4.02, 0, 0], [0, 4.02, 0], [0, 0, 6.77]]}, {"site": "Nb", "mean": -0.49, "tensor": [[0.14, 0, 0], [0, 0.14, 0], [0, 0, -1.76]]}, {"site": "N", "mean": -2.22, "tensor": [[-2.08, 0, 0], [0, -2.08, 0], [0, 0, -2.5]]}]}, "ground_state": {"method": "r²SCAN", "program": "our DFT code", "energy_above_hull_meV_per_atom": 0, "magnetic_order": "none"}, "repeats": [{"of": "the electrons' response", "report": ["Electronic permittivity: no result. In HSE06 the least direct gap is only 0.77 eV, and under 1 eV VASP's response needs more k-points than we give it time for."]}], "notes_on_the_results": {"notes": ["Where the gap without exact exchange is narrow or closed, as it is here, HSE06's electronic permittivity can be far off.", "The remaining notes are on the crystal's structure and ground state.", "In r²SCAN, a gap as narrow as this crystal's is often half the real one, or less."]}, "run_times": {"this_property": ["Our DFT code, HSE06 single point (8 atoms, 98 k-points): 18 s on 16 vCPUs (Intel Xeon).", "Our DFT code, HSE06 DFPT permittivity and Born charges with their ground state (8 atoms, 98 k-points, 3,456-point non-uniform k-mesh for the field's response in a reduced basis, 32-point k-mesh for the exact exchange in that response): 7.1 min on 32 vCPUs (AMD EPYC).", "Together these used 3.9 vCPU-hours."]}}